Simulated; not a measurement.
{"formula": "SrCN2", "space_group": "Pnma", "property": "surface energy and band edges", "of": {"face": "(1 0 0)", "termination": "N, with Sr at 0.52 Å beneath it as cut"}, "method": {"name": "r²SCAN on a slab, with HSE06 for the band edges that are marked so", "program": "dft", "known_error": "In our tests on ten faces, ionisation energies were on average 0.4 eV off in HSE06 and 0.8 in r²SCAN, and up to 1.1 and 1.7 too low (MgO), and seven faces' affinities 0.3 and 0.4 eV off on average, and up to 0.9 and 1.2; the surface energy is untested."}, "notes": ["The band edges are the crystal's own, and leave out the face's states in the gap.", "The cut breaks 9.3 Sr–N (2.67 Å) bonds per nm², for the two new faces together.", "The slab is bare and stoichiometric. A learned potential (PET-OMat) chose its cut and starting positions, from which r²SCAN relaxed it, with its middle held. A reconstruction may have been missed.", "The remaining notes are on the crystal's structure and ground state.", "The gap in r²SCAN is typically 20 to 30% too narrow, by our tests."], "caution": "Some of these results are doubtful; see the notes after them.", "values": {"surface_energy_J_per_m2": 0.45, "ionisation_energy_eV": 4.79, "electron_affinity_eV": 0.77, "ionisation_energy_hse06_eV": 5.31, "electron_affinity_hse06_eV": 0.47, "gap_at_face_eV": 3.53, "filled_surface_states_above_valence_top_eV": 0.31, "empty_surface_states_below_conduction_bottom_eV": 0.17, "tensile_surface_stress_averaged_over_directions_N_per_m": -0.3, "outer_atoms_move_out_from_slab_middle_A": {"N": -0.15}}, "structure": {"cell": {"a": 12.448, "b": 3.966, "c": 5.401}, "sites": [["Sr", "4c", 0.1308, 0.25, 0.1131], ["C", "4c", 0.377, 0.25, 0.1143], ["N", "4c", 0.3274, 0.25, 0.9168], ["N", "4c", 0.4234, 0.25, 0.3151]], "relaxed_in": "r²SCAN", "starting_structure": "a calculated one from the Materials Project", "slab": {"atoms": 32, "thickness_A": 24.9, "surface_cell": {"a": 3.97, "b": 5.4, "gamma": 90.0}}}, "ground_state": {"method": "r²SCAN", "program": "dft", "energy_above_hull_meV_per_atom": 0, "magnetic_order": "none"}, "notes_on_the_results": {"notes": ["The lowest of the face's empty states lies only 0.95 eV under the vacuum level, and so may reach well outside the face.", "Another cut of this face gives 0.44 J/m²."]}, "run_times": {"this_property": ["The learned potential PET-OMat, first guess at the structure, which DFT may not use (16 atoms): 14 s on 4 vCPUs (AMD EPYC).", "The learned potential PET-OMat, screening and relaxations of candidate slabs, 3 runs (at most 128 atoms): from 53 s (1 face) to 12 min (13 faces) on 16 vCPUs (AMD EPYC), summing to 14 min.", "r²SCAN relaxation in a fixed cell, 2 runs (16 atoms, 15 k-points, cell with vacuum): 13 s (6 steps) and 18 s (4 steps) on 4 vCPUs.", "r²SCAN relaxation in a fixed cell, 5 runs (cell with vacuum): from 12 s (32 atoms, 15 k-points, 4 steps) to 49 s (96 atoms, 6 k-points, 5 steps) on 16 vCPUs (AMD EPYC), summing to 2.2 min.", "r²SCAN relaxation in a fixed cell (64 atoms, 6 k-points, cell with vacuum, 4 steps): 4 s on one H100 GPU.", "r²SCAN single point, 11 runs: from 8 s (16 atoms, 12 k-points, cell with vacuum) to 42 s (32 atoms, 24 k-points, cell with vacuum) on 4 vCPUs, summing to 3.5 min.", "r²SCAN single point, 4 runs (cell with vacuum): from 12 s (32 atoms, 24 k-points) to 31 s (96 atoms, 6 k-points) on 16 vCPUs (AMD EPYC), summing to 89 s.", "r²SCAN single point with band energies, 4 runs (cell with vacuum): from 24 s (32 atoms, 24 k-points, bands at 33 k-points) to 66 s (96 atoms, 6 k-points, bands at 14 k-points) on 16 vCPUs (AMD EPYC), summing to 3.0 min.", "r²SCAN single point with band energies, 2 runs (16 atoms, bands at 1 k-point): 8 s (30 k-points) and 8 s (24 k-points) on 4 vCPUs (AMD EPYC).", "HSE06 single point with band energies (16 atoms, 30 k-points, bands at 4 k-points): 15 s on 16 vCPUs (AMD EPYC).", "HSE06 single point, 4 runs (cell with vacuum): from 14 s (16 atoms, 12 k-points) to 49 s (64 atoms, 2 k-points) on 16 vCPUs (AMD EPYC), summing to 1.7 min.", "Together these used 6.5 vCPU-hours and 4 s of an H100.", "These runs were for 4 cuts of its faces together."]}}